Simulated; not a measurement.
{"formula": "Ba3Au4In4", "space_group": "I-43m", "property": "Bader charges", "method": {"name": "r²SCAN, with Bader's analysis of the density", "program": "our DFT code", "known_error": "In our tests on over 100 crystals, our DFT code's and VASP's mean charges of an element differed by 0.01 e in the median, and by about 0.3 e at most, in perchlorates, where our DFT code's match a calculation with all the electrons."}, "notes": ["A Bader charge is not an oxidation state: in a salt it's usually smaller, and in an alloy it also counts how the atoms share the space.", "Our own script averages the atoms' charges, and gives any maximum of the density on a bond between two like atoms of a non-metal or metalloid to those atoms.", "Electrons between the atoms, as in an electride, count as an atom's unless the density has a maximum there.", "The values leave out spin–orbit coupling."], "structure": {"cell": {"a": 8.666}, "sites": [["Ba", "6b", 0, 0.5, 0.5], ["Au", "8c", 0.1787, 0.1787, 0.1787], ["In", "8c", 0.3573, 0.3573, 0.3573]], "relaxed_in": "r²SCAN", "starting_structure": "a calculated one from the Alexandria database"}, "values": {"mean_charges_e": {"Ba": 1.29, "Au": -1.25, "In": 0.28}, "mean_basin_volumes_Å3": {"Ba": 30.5, "Au": 34.4, "In": 24.1}}, "ground_state": {"method": "r²SCAN", "program": "our DFT code", "energy_above_hull_meV_per_atom": 82, "magnetic_order": "none"}, "notes_on_the_results": {"notes": ["The remaining notes are on the crystal's structure and ground state.", "Another structure of this formula, one from Alexandria in space group Immm, lies 68 meV per atom below the crystal."]}, "run_times": {"this_property": ["Our DFT code, r²SCAN single point with Bader charges (11 atoms, 7×7×7 k-mesh): 66 s on 4 vCPUs (Intel Xeon)."]}}